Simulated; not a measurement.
{"formula": "Rb2AgAlSb2", "space_group": "Ibam", "property": "spin–orbit splittings at the band edges", "method": {"name": "r²SCAN with spin–orbit coupling", "program": "dft", "known_error": "In our tests on 11 semiconductors with no atom heavier than tellurium, r²SCAN's split-off energies were typically 5% under the measured ones (in Carrier and Wei, arXiv:cond-mat/0403409), while its gaps are usually too narrow, and its spin splittings have had only one test against measurement (Sakano et al., arXiv:1205.3005)."}, "notes": ["The bands, and so the gap, were made self-consistent with spin–orbit coupling, with no atom moved.", "The crystal has an inversion, which with time reversal keeps every level twofold, so no band's spins are split.", "Coordinates of k are in the reciprocal axes of the conventional cell."], "caution": "The crystal's structure or ground state is in some doubt; see the notes after the results.", "values": {"r²SCAN_gap_without_the_coupling_eV": 0.5, "r²SCAN_gap_with_the_coupling_eV": 0.4, "valence_top_at": "zone-boundary point k = (0, 1, 0)", "conduction_bottom_at": "Γ", "valence_spin_splitting_meV": 0, "valence_spin_splitting_coefficient_α_eV_Å": 0, "conduction_spin_splitting_meV": 0, "conduction_spin_splitting_coefficient_α_eV_Å": 0}, "structure": {"cell": {"a": 6.734, "b": 16.669, "c": 6.697}, "sites": [["Rb", "8j", 0.2245, 0.172, 0], ["Ag", "4a", 0, 0, 0.25], ["Al", "4b", 0.5, 0, 0.25], ["Sb", "8j", 0.2225, 0.4061, 0]], "relaxed_in": "r²SCAN+rVV10", "starting_structure": "a calculated one from the Alexandria database"}, "ground_state": {"method": "r²SCAN+rVV10", "program": "dft", "energy_above_hull_meV_per_atom": 5, "magnetic_order": "none"}, "notes_on_the_results": {"notes": ["Without the coupling, neither edge is a threefold level that lies clear of the other bands, so no split-off energy is given.", "The remaining notes are on the crystal's structure and ground state.", "In r²SCAN+rVV10, a gap as narrow as this crystal's is often half the real one, or less."]}, "run_times": {"this_property": ["r²SCAN single point, 2 runs (12 atoms): 6 s (32 k-points) and 12 s (120 k-points) on 4 vCPUs (Intel Xeon).", "r²SCAN single point with band energies (12 atoms, 64 k-points, bands at 59 k-points): 25 s on 16 vCPUs (Intel Xeon).", "r²SCAN single point with band energies, 3 runs (12 atoms, 64 k-points): from 10 s (bands at 5 k-points) to 19 s (bands at 7 k-points) on 4 vCPUs, summing to 43 s.", "r²SCAN+SOC single point with band energies (12 atoms, 36 k-points, with a search for the band edges over many further k-points): 15 s on 16 vCPUs (Intel Xeon).", "Together these used 15 vCPU-minutes."]}}